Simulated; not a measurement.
{"material": "amorphous SiO₂/largely crystalline HfO₂ with an oxide layer of Al, at 10.9×10¹⁴ cations/cm²", "family": "thinner and thicker dipole layers between amorphous silica and largely crystalline hafnia", "design": {"dopant": "Al", "codopant": null, "share": 50, "cations": 12}, "added_cations_1e14_per_cm2": {"Al": 10.88}, "method": "Learned potentials made this structure. NEP89 quenched the two films, and PET-MAD relaxed them, and then, with every mass set to 25 u, melted the middle of the stack at 5000 K, held it at 3200 K for 4.5 ps, cooled it to 1400 K in 9 ps and then to 100 K, and relaxed it. r²SCAN at 500 eV (PAW, Γ point, dipole correction) then relaxed it for up to 12 steps, towards 0.12 eV/Å. Atoms tagged 0 stayed where the potentials put them, and those tagged 2 moved as one body. The undoped stacks' and crystalline oxides' values were calculated beforehand in the DFT code, with the same PAW files. A threshold shift is the vacuum step of a blank, which is the same stack with a layer of HfO₂, less this stack's. The blank's layer has as many cations as this one. What HSE06 adds to the blank is taken from a blank with eight. No cell was tested for whether bonds still join the silica to the hafnia.", "check_against_measurements": "At this dose the method failed its check. With La, Al and Y, mean shifts from the blank were 0.37 V off, where predicting no shift gives 0.29, though the three came out in the measured order. From the stack with no layer, which wasn't the check's zero, they were 0.20 V off. The measured values were interpolated or scaled from other doses, and the other elements and quantities are unchecked at this one. Measured with Al alone, in other stacks: +40 mV for each 10¹⁴/cm² (Suarez-Segovia et al., IEEE Electron Device Letters), and +0.12 V for 0.56 nm of its oxide (Zheng et al., IEEE Transactions on Electron Devices, 2022).", "limits": "There is no silicon channel, gate metal or fixed charge, and the layer was put at the interface by hand. The potentials have no explicit long-range electrostatics. PET-MAD's energies favour large dipoles more than r²SCAN's do, so it probably exaggerates differences between layers. The slab's free faces can set its gap. The melt's height is fixed by an assumed volume for each oxide, which the added thickness mostly repeats.", "note": "This is one small glass. Its step scatters from glass to glass by 0.6 to 1.2 V, depending on the layer, so only the mean of many is a prediction. A state's shares are as the DFT code divides it among the atoms, and another division would give other shares.", "zero_of_the_shifts": "The blank only adds HfO₂ to HfO₂, which should shift nothing, yet its vacuum step lies 0.41 ± 0.05 V from that of the stack with no layer, for an unknown cause. So the zero of these shifts is unsure by about that much, and those from the blank were mostly more negative than the measured ones.", "threshold_shift_of_all_cells_V": {"mean": 0.295, "standard_error": 0.088, "cells": 125, "mean_from_the_stack_with_no_layer": 0.718}, "r2SCAN": {"vacuum_step_hafnia_less_silica_eV": -3.405, "slab_gap_eV": 2.78, "highest_filled_state_shares": {"O": 0.96, "Si": 0.04, "Hf": 0.0, "Al": 0.0}, "lowest_empty_state_shares": {"O": 0.39, "Si": 0.0, "Hf": 0.6, "Al": 0.0}, "threshold_shift_V": 1.531, "largest_force_left_eV_per_angstrom": 0.107, "dopants": {"Al": {"effective_coordination_number": 4.04, "oxygen_bond_angstrom": 1.773, "share_of_its_oxygens_on_Si": 0.36, "share_of_its_oxygens_on_Hf": 0.45}}, "Si_O_Si_bridges": 42, "oxygens_on_one_Si": 12, "O_O_bonds": 0}, "structure_from_the_learned_potentials": {"cell_angstrom": [10.5, 10.5, 29.0], "elements": "O O O O Si O O Si O Si O Si O O O O O Si Si O O Si Si Si O Si O O O Si O O O Si Si O O O Si O Si O O Si O Si O O Si O O O O O Si O O O O O O Si O Si Si O O O Si O O Si O O Hf O O O O O Hf O Hf Hf O O O Hf Hf O Hf Hf O O Hf Hf O O O O O O O O O Hf O O Hf Hf O O O O O O O Hf O O O Hf Hf Hf O Hf Hf O O O Hf O O O Hf O O O Hf O Hf O Hf O O Al Al Al O O Al O Al O O Al Al O O O O O Al Al Al Al O O O O O Al O O", "tags": "111010101100111010101010011111110101000001110000000000011001110011110001112212122212112122222111111122121221212212112121112111222212211221112122111111111111111111111111111111", "positions_angstrom": [[1.185, 5.773, 15.238], [7.955, 7.242, 10.053], [9.242, 10.313, 12.987], [5.884, 2.443, 5.405], [9.531, 1.363, 13.258], [0.564, 1.267, 5.32], [6.792, 2.256, 11.731], [8.22, 1.629, 8.205], [9.078, 5.776, 8.624], [3.818, 5.383, 10.431], [4.979, 0.571, 7.171], [3.121, 4.092, 7.588], [6.147, 10.183, 12.153], [0.971, 9.776, 9.806], [9.782, 7.424, 14.712], [8.508, 2.124, 5.166], [1.005, 7.129, 12.725], [9.2, 8.319, 5.782], [1.637, 8.561, 8.944], [8.0, 7.351, 5.176], [5.601, 0.802, 9.826], [5.835, 0.018, 8.424], [6.06, 9.545, 13.668], [1.862, 1.843, 8.682], [3.276, 1.653, 5.536], [4.48, 7.879, 8.911], [8.397, 2.033, 9.711], [3.316, 4.85, 8.979], [1.873, 8.295, 14.858], [1.068, 6.469, 11.234], [8.008, 4.43, 10.792], [1.135, 7.3, 9.831], [7.012, 6.582, 7.453], [8.813, 5.72, 10.206], [3.934, 6.487, 6.075], [3.212, 8.823, 9.211], [9.583, 1.3, 7.402], [5.411, 6.386, 5.381], [4.66, 1.943, 6.355], [0.157, 7.94, 5.133], [6.974, 6.236, 5.852], [8.342, 1.984, 14.31], [2.907, 1.25, 9.789], [8.163, 2.832, 11.077], [1.915, 0.639, 7.591], [9.534, 1.0, 5.798], [1.792, 3.168, 7.72], [2.84, 7.321, 5.216], [8.152, 7.243, 8.414], [7.395, 0.229, 8.017], [2.162, 9.77, 5.33], [4.149, 7.168, 7.517], [7.429, 4.682, 5.534], [3.195, 5.057, 6.3], [1.643, 8.293, 5.713], [1.469, 0.721, 16.941], [4.632, 6.774, 10.077], [9.048, 9.944, 5.531], [7.467, 2.858, 7.447], [0.385, 1.562, 14.125], [4.398, 1.676, 12.183], [5.683, 1.061, 11.437], [4.41, 3.12, 7.444], [1.981, 0.748, 5.945], [1.527, 0.621, 10.55], [0.63, 1.794, 9.762], [5.722, 8.906, 8.674], [1.756, 0.64, 12.104], [7.337, 3.072, 5.839], [9.196, 7.953, 7.385], [1.437, 8.235, 7.31], [0.908, 7.119, 14.344], [5.523, 3.699, 18.273], [0.372, 8.714, 20.235], [2.139, 0.669, 23.439], [0.387, 7.068, 23.863], [2.163, 6.368, 17.861], [2.142, 9.916, 21.855], [5.349, 1.328, 19.145], [5.64, 9.923, 21.851], [9.138, 0.67, 23.437], [5.64, 7.396, 22.052], [9.126, 9.88, 19.775], [5.639, 0.673, 23.436], [5.861, 8.814, 18.129], [6.042, 0.263, 14.752], [5.639, 2.146, 22.046], [7.122, 2.417, 18.523], [7.39, 8.51, 22.335], [7.39, 4.628, 23.808], [5.639, 5.922, 23.44], [0.391, 3.255, 22.337], [3.89, 4.627, 23.812], [7.531, 5.984, 19.541], [7.353, 7.379, 18.089], [0.635, 2.28, 18.295], [3.162, 1.106, 14.743], [7.265, 6.663, 16.214], [5.476, 6.362, 18.096], [9.626, 9.955, 15.683], [0.389, 4.625, 23.808], [9.14, 7.391, 22.042], [0.509, 3.501, 20.166], [7.392, 7.07, 23.862], [7.393, 8.722, 20.256], [7.39, 3.26, 22.334], [2.139, 7.388, 22.049], [8.728, 4.604, 15.262], [3.888, 8.508, 22.339], [9.179, 4.74, 19.731], [7.39, 9.878, 23.81], [0.388, 9.875, 23.806], [7.33, 3.566, 20.247], [2.139, 2.138, 22.047], [2.59, 1.455, 19.136], [3.929, 9.168, 19.978], [3.887, 7.068, 23.867], [5.51, 5.088, 19.71], [9.14, 2.142, 22.047], [10.152, 2.245, 16.528], [3.806, 3.622, 20.091], [2.165, 4.976, 19.7], [3.889, 3.259, 22.337], [3.906, 7.815, 18.019], [3.725, 4.468, 16.036], [2.002, 10.156, 19.746], [2.139, 5.919, 23.44], [5.639, 4.674, 21.853], [3.889, 1.818, 23.863], [3.891, 9.877, 23.812], [5.429, 5.598, 15.617], [7.388, 1.82, 23.86], [9.137, 9.919, 21.852], [0.149, 0.672, 19.473], [5.825, 10.005, 19.73], [9.14, 4.668, 21.851], [0.389, 1.817, 23.866], [1.824, 3.916, 17.878], [0.387, 7.479, 18.456], [3.769, 6.227, 19.884], [9.139, 5.921, 23.434], [9.092, 3.229, 18.472], [0.39, 8.505, 22.334], [2.142, 4.667, 21.856], [7.33, 8.619, 14.031], [2.855, 1.608, 13.065], [8.972, 6.179, 15.798], [6.67, 1.806, 14.916], [10.136, 5.723, 11.135], [4.136, 7.066, 16.05], [3.585, 8.469, 15.08], [9.118, 8.587, 18.256], [3.122, 0.537, 16.392], [2.433, 5.617, 11.269], [7.685, 0.625, 19.266], [4.689, 3.933, 12.961], [2.19, 5.16, 16.527], [7.308, 2.358, 16.526], [5.19, 5.472, 13.78], [9.532, 6.208, 17.533], [3.114, 3.326, 13.628], [4.658, 8.764, 13.808], [8.82, 3.003, 15.728], [4.065, 2.447, 18.641], [0.222, 0.759, 15.682], [3.84, 2.814, 15.247], [3.75, 9.436, 16.597], [5.507, 3.076, 14.548], [1.987, 8.768, 18.324], [3.968, 2.002, 16.903], [4.702, 4.378, 11.281], [8.958, 9.146, 14.301], [9.411, 2.414, 12.027], [0.358, 6.045, 19.85]]}, "structure_after_r2SCAN": {"cell_angstrom": [10.5, 10.5, 29.0], "elements": "O O O O Si O O Si O Si O Si O O O O O Si Si O O Si Si Si O Si O O O Si O O O Si Si O O O Si O Si O O Si O Si O O Si O O O O O Si O O O O O O Si O Si Si O O O Si O O Si O O Hf O O O O O Hf O Hf Hf O O O Hf Hf O Hf Hf O O Hf Hf O O O O O O O O O Hf O O Hf Hf O O O O O O O Hf O O O Hf Hf Hf O Hf Hf O O O Hf O O O Hf O O O Hf O Hf O Hf O O Al Al Al O O Al O Al O O Al Al O O O O O Al Al Al Al O O O O O Al O O", "tags": "111010101100111010101010011111110101000001110000000000011001110011110001112212122212112122222111111122121221212212112121112111222212211221112122111111111111111111111111111111", "positions_angstrom": [[0.986, 6.16, 15.081], [7.963, 7.285, 10.052], [9.125, 10.53, 13.092], [5.884, 2.443, 5.405], [9.345, 1.599, 13.297], [0.564, 1.267, 5.32], [6.68, 2.378, 11.672], [8.22, 1.629, 8.205], [9.081, 5.788, 8.632], [3.768, 5.488, 10.378], [4.979, 0.571, 7.171], [3.121, 4.092, 7.588], [6.219, 10.36, 12.248], [0.958, 9.794, 9.878], [9.552, 7.68, 14.503], [8.508, 2.124, 5.166], [0.922, 7.382, 12.57], [9.2, 8.319, 5.782], [1.616, 8.626, 8.919], [8.0, 7.351, 5.176], [5.569, 0.79, 9.829], [5.835, 0.018, 8.424], [5.887, 9.92, 13.785], [1.862, 1.843, 8.682], [3.276, 1.653, 5.536], [4.447, 7.939, 8.874], [8.359, 2.06, 9.716], [3.283, 4.873, 8.975], [1.589, 8.7, 14.68], [1.023, 6.561, 11.163], [7.931, 4.518, 10.767], [1.1, 7.33, 9.747], [7.012, 6.582, 7.453], [8.797, 5.772, 10.204], [3.934, 6.487, 6.075], [3.192, 8.897, 9.168], [9.583, 1.3, 7.402], [5.411, 6.386, 5.381], [4.66, 1.943, 6.355], [0.157, 7.94, 5.133], [6.974, 6.236, 5.852], [8.08, 2.242, 14.251], [2.846, 1.282, 9.852], [8.063, 2.924, 11.024], [1.915, 0.639, 7.591], [9.534, 1.0, 5.798], [1.792, 3.168, 7.72], [2.84, 7.321, 5.216], [8.152, 7.243, 8.414], [7.395, 0.229, 8.017], [2.162, 9.77, 5.33], [4.149, 7.168, 7.517], [7.429, 4.682, 5.534], [3.195, 5.057, 6.3], [1.643, 8.293, 5.713], [1.298, 1.14, 16.997], [4.578, 6.869, 10.07], [9.048, 9.944, 5.531], [7.467, 2.858, 7.447], [0.069, 1.888, 14.316], [4.286, 1.587, 12.14], [5.627, 1.13, 11.415], [4.41, 3.12, 7.444], [1.981, 0.748, 5.945], [1.42, 0.701, 10.572], [0.566, 1.816, 9.694], [5.721, 8.915, 8.665], [1.521, 0.908, 12.142], [7.337, 3.072, 5.839], [9.196, 7.953, 7.385], [1.437, 8.235, 7.31], [0.701, 7.463, 14.157], [5.236, 4.28, 18.062], [0.083, 9.348, 20.043], [1.847, 1.382, 23.264], [0.095, 7.781, 23.688], [1.857, 6.864, 17.706], [1.851, 10.629, 21.68], [5.106, 1.963, 19.069], [5.348, 10.636, 21.676], [8.846, 1.383, 23.262], [5.348, 8.109, 21.877], [8.82, 10.478, 19.6], [5.347, 1.386, 23.26], [5.601, 9.295, 17.984], [5.72, 0.727, 14.757], [5.347, 2.859, 21.87], [6.865, 3.023, 18.352], [7.098, 9.223, 22.16], [7.098, 5.34, 23.633], [5.347, 6.635, 23.265], [0.099, 3.968, 22.162], [3.599, 5.34, 23.637], [7.241, 6.65, 19.341], [7.092, 7.848, 17.739], [0.334, 2.837, 18.254], [2.884, 1.512, 14.666], [7.06, 6.762, 16.022], [5.224, 6.855, 17.839], [9.617, 10.01, 15.808], [0.098, 5.338, 23.633], [8.848, 8.104, 21.867], [0.215, 4.166, 20.014], [7.101, 7.783, 23.687], [7.102, 9.43, 20.151], [7.098, 3.973, 22.159], [1.848, 8.101, 21.874], [8.96, 4.815, 15.194], [3.596, 9.221, 22.164], [8.906, 5.43, 19.518], [7.098, 10.59, 23.635], [0.096, 10.588, 23.631], [7.029, 4.238, 20.056], [1.848, 2.851, 21.872], [2.328, 2.086, 19.086], [3.653, 9.804, 19.842], [3.595, 7.781, 23.692], [5.257, 5.675, 19.511], [8.849, 2.854, 21.872], [9.671, 2.284, 16.704], [3.541, 4.271, 19.916], [1.875, 5.602, 19.513], [3.597, 3.972, 22.162], [3.64, 8.297, 17.878], [3.402, 4.839, 15.875], [1.73, 10.749, 19.548], [1.847, 6.632, 23.265], [5.347, 5.387, 21.678], [3.597, 2.531, 23.688], [3.599, 10.59, 23.637], [5.097, 5.981, 15.556], [7.096, 2.533, 23.686], [8.845, 10.632, 21.677], [-0.126, 1.3, 19.464], [5.546, 10.591, 19.522], [8.848, 5.381, 21.676], [0.097, 2.53, 23.691], [1.543, 4.428, 17.739], [0.09, 8.096, 18.251], [3.516, 6.864, 19.664], [8.847, 6.634, 23.259], [8.828, 3.893, 18.306], [0.098, 9.218, 22.159], [1.85, 5.38, 21.681], [7.111, 9.059, 14.418], [2.777, 1.848, 12.916], [8.819, 6.421, 15.636], [6.394, 2.262, 14.803], [10.117, 5.758, 11.141], [3.774, 7.455, 15.939], [3.291, 8.87, 14.948], [8.761, 9.074, 18.185], [2.91, 0.979, 16.306], [2.404, 5.729, 11.264], [7.42, 1.194, 18.945], [4.482, 4.448, 12.942], [1.94, 5.634, 16.399], [7.027, 2.926, 16.371], [4.874, 5.999, 13.71], [9.25, 6.722, 17.391], [2.976, 3.605, 13.409], [4.481, 9.138, 13.789], [8.671, 3.234, 15.634], [3.792, 3.022, 18.504], [-0.005, 0.97, 15.806], [3.565, 3.199, 15.102], [3.477, 9.858, 16.452], [5.269, 3.572, 14.456], [1.749, 9.256, 18.214], [3.741, 2.45, 16.796], [4.688, 4.525, 11.254], [8.809, 9.398, 14.382], [9.3, 2.57, 12.021], [0.087, 6.702, 19.682]]}, "run_times": ["melt and quench of 2 cells with the learned potential PET-MAD, 64 runs (174 atoms): 3,056 to 6,190 s each on 4 vCPUs (AMD EPYC).", "r²SCAN relaxation, 128 runs (174 atoms): 103 to 1,002 s each on 16 vCPUs (AMD EPYC, Intel Xeon).", "HSE06 single point, 4 runs (174 atoms): 357 to 930 s each on 16 vCPUs (AMD EPYC, Intel Xeon)."]}